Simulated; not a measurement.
{"formula": "NbRu6Al5", "space_group": "Immm", "property": "relaxed structure and formation energy", "method": {"name": "r²SCAN", "program": "dft", "known_error": "On alloys and other crystals with few anions or none in our tests, it missed measured formation enthalpies by 0.05 eV per atom and volumes by 1.5% on average. Its competing phases and elements may have used any of our builds. Put on one zero, their energies agreed within 0.13 meV per atom in nine of ten, but about one magnetic run in fifty ended in another state."}, "notes": ["A learned potential took the relaxation's first steps, and DFT finished it. No distortion of lower symmetry was looked for, except any that an order of spins or orbitals brings, so the crystal may be unstable against one.", "The hull is built from a list of measured and predicted phases of these elements, in the same method. Most of those were relaxed by a learned potential and then loosely by DFT, which in a few left the potential's cell as it was.", "In our tests the cohesive energies of 22 transition metals missed by 0.4 eV per atom on average, and a compound carries its elements' errors in proportion.", "The states at the Fermi level are averaged over about 0.1 eV.", "A label such as Ru1 counts that element's sites, in the structure's order.", "The formation energy is relative to bcc Nb, hcp Ru and fcc Al.", "Our list of phases has no other structure of this formula, so none was compared."], "values": {"formation_energy_eV_per_atom": -0.733, "energy_above_hull_meV_per_atom": 0, "cohesive_energy_eV_per_atom": 5.91, "band_gap_eV": 0.0, "states_at_fermi_level_per_eV_per_atom": 0.65, "unenhanced_sommerfeld_coefficient_mJ_per_K2_per_mol_of_atoms": 1.53, "density_g_per_cm3": 8.43, "volume_Å3_per_atom": 13.7, "magnetic_order": "none", "dimensions_of_bonding": 3, "is_polar": false, "nearest_neighbours_Å": {"Ru–Al": 2.59, "Nb–Ru": 2.64}, "neighbours": {"Nb": "8 Ru at 2.64 Å and 6 Al (4 at 3.00 and 2 at 3.02 Å)", "Ru1": "6 Al (2 at 2.59, 2 at 2.60 and 2 at 2.62 Å), 2 Nb at 2.64 Å and 6 Ru (1 at 2.93, 4 at 3.03 and 1 at 3.11 Å)", "Ru2": "7 Al at 2.59 to 2.63 Å, 1 Nb at 2.64 Å and 6 Ru at 2.97 to 3.06 Å", "Al1": "8 Ru (4 at 2.59 and 4 at 2.62 Å), 2 Nb at 3.02 Å and 4 Al at 3.03 Å", "Al2": "8 Ru (2 at 2.59 and 6 at 2.60 Å) and 6 Al (4 at 3.02 and 2 at 3.03 Å)", "Al3": "8 Ru (2 at 2.59, 2 at 2.62 and 4 at 2.63 Å), 2 Nb at 3.00 Å and 4 Al at 3.02 Å"}, "lowest_mixture_of_other_formulas": [{"formula": "RuAl", "space_group": "Pm-3m", "share_of_atoms": 0.667, "formation_energy_eV_per_atom": -0.712, "structure_is_from": "the Materials Project"}, {"formula": "Ru2NbAl", "space_group": "Fm-3m", "share_of_atoms": 0.333, "formation_energy_eV_per_atom": -0.749, "structure_is_from": "the Materials Project"}], "energy_above_that_mixture_meV_per_atom": -9}, "structure": {"cell": {"a": 4.27, "b": 6.033, "c": 12.765}, "sites": [["Nb", "2a", 0, 0, 0], ["Ru", "4h", 0, 0.2425, 0.5], ["Ru", "8l", 0, 0.2537, 0.1686], ["Al", "2d", 0.5, 0, 0.5], ["Al", "4i", 0, 0, 0.3318], ["Al", "4j", 0.5, 0, 0.1648]], "relaxed_in": "r²SCAN", "before_relaxation": {"source": "a calculated one from the Alexandria database", "space_group": "Immm", "cell": {"a": 4.301, "b": 6.087, "c": 12.847}, "sites": [["Nb", "2a", 0, 0, 0], ["Ru", "4h", 0, 0.2414, 0.5], ["Ru", "8l", 0, 0.255, 0.1689], ["Al", "2d", 0.5, 0, 0.5], ["Al", "4i", 0, 0, 0.3315], ["Al", "4j", 0.5, 0, 0.164]]}}, "notes_on_the_results": {"notes": ["The relaxed crystal is itself among the listed phases, one from Alexandria.", "No lower state came from starting with parallel or opposed spins."]}, "run_times": {"relaxation_and_ground_state": ["The learned potential PET-MAD, first guess at the structure, which DFT may not use (12 atoms): 21 s on 4 vCPUs (Intel Xeon).", "r²SCAN single point, 11 runs: from 8 s (12 atoms, 72 k-points, spin-polarised) to 55 s (24 atoms, 96 k-points, spin-polarised, light settings) on 4 vCPUs, summing to 3.5 min.", "r²SCAN relaxation (12 atoms, 240 k-points, 5 steps): 7 s on 16 vCPUs (AMD EPYC).", "r²SCAN single point with band energies (12 atoms, 243 k-points, bands at 210 k-points): 18 s on 4 vCPUs (AMD EPYC 9R45).", "Together these used 18 vCPU-minutes."]}}